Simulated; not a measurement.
{"formula": "YbNiCu4", "space_group": "F-43m", "property": "electric field gradients and quadrupole couplings", "method": {"name": "r²SCAN", "program": "dft", "known_error": "In our tests on 74 crystals, 83 quadrupole couplings of various elements lay typically 10% from the measured ones, and within 25% four times in five, though small ones can be far off."}, "notes": ["The gradients are for atoms at rest. Vzz is the tensor's principal value of largest size. A coupling is the size of eQVzz/h, for the isotope's tabulated quadrupole moment Q (Stone, IAEA, INDC(NDS)-0833, 2021).", "Spin–orbit coupling is left out, which can move the gradients at and beside Yb. In our tests it moved some heavy elements' by next to nothing, and Bi's in Bi₂Se₃ by over half.", "The remaining notes are on the crystal's structure and ground state.", "A real form can lie above another if it is made at high pressure or temperature. DFT can also misrank two forms, as r²SCAN puts rutile above anatase, and hcp Co above bcc.", "r²SCAN binds trivalent Yb too weakly, by about 0.6 eV for each Yb atom beyond its usual error, and divalent YbCl₂ by 0.4, in our tests against measurement. It also puts Yb's filled 4f levels too high, which narrows the gap of a compound of divalent Yb or closes it."], "caution": "The crystal's structure or ground state is in some doubt; see the notes after the results.", "values": {"sites": {"Yb": {"Vzz_1e21_V_per_m2": 0.0}, "Ni": {"Vzz_1e21_V_per_m2": 0.0}, "Cu": {"Vzz_1e21_V_per_m2": -3.41, "asymmetry": 0.0, "Vzz_axis": "along ⟨111⟩", "isotope": "63Cu", "quadrupole_coupling_size_MHz": 18.2, "highest_NQR_line_MHz": 9.08}}}, "structure": {"cell": {"a": 6.901}, "sites": [["Yb", "4a", 0, 0, 0], ["Ni", "4c", 0.25, 0.25, 0.25], ["Cu", "16e", 0.6239, 0.6239, 0.6239]], "relaxed_in": "r²SCAN", "starting_structure": "a calculated one from the Materials Project"}, "ground_state": {"method": "r²SCAN", "program": "dft", "energy_above_hull_meV_per_atom": 108, "magnetic_order": "none"}, "notes_on_the_results": {"notes": ["Among the atoms of Cu, Vzz lies along 4 different directions.", "By Löwdin's projections, Cu's d orbitals hold 9.75 electrons, and dxy + dx²−y² − (dxz + dyz)/2 − dz² is +0.02, with z along the axis of Vzz. These counts move charge from anions to cations, so they compare only between sites with like neighbours, and to about 0.03 electron. A positive imbalance makes Vzz more positive, but uneven p orbitals, which aren't counted, often outweigh it.", "The remaining notes are on the crystal's structure and ground state.", "Another structure of this formula, one built by analogy with a form of HoNiCu₄, in space group P-6m2, lies 108 meV per atom below the crystal.", "Spin–orbit coupling takes the ground state's density of states at the Fermi level from 0.58 to 1.12 per eV per atom. So large a change may come from a sharp peak, and is then unreliable."]}, "run_times": {"this_property": ["r²SCAN single point with electric field gradients, 2 runs (6 atoms): 34 s (13×13×13 k-mesh) and 57 s (17×17×17 k-mesh) on 4 vCPUs (AMD EPYC).", "r²SCAN single point (6 atoms, 10×10×10 k-mesh): 22 s on 4 vCPUs (AMD EPYC).", "Together these used 7.5 vCPU-minutes."]}}